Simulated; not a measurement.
{"property": "capture of carriers at a defect's level", "host": "monoclinic HfO₂", "formula": "HfO2", "space_group": "P2_1/c", "defect": "Si on a site of Hf next to an interstitial Cu", "symbol": "Si_Hf–Cu_i", "level": "(+1/0)", "method": "Every value is calculated by DFT, and not measured, in our plane-wave PAW DFT code. Each is under its method's name: the screened hybrid HSE06; DD-r²SCAN, which is r²SCAN with a share of 1/ε∞ = 0.22 of unscreened exact exchange; the middle-range hybrid HISS; or plain r²SCAN, whose gap is too narrow. The cell has 144 sites, on r²SCAN's lattice, with one mean-value k-point and smooth cutoffs centred on 510 eV (HSE06 and HISS) and 540 eV (DD-r²SCAN and r²SCAN). Each charge's start came from a search of many sites, shapes and spins in r²SCAN and HSE06, on an earlier build. HSE06 relaxed those starts. To find two states that a downhill path joins, one charge's structure is then given the other charge and relaxed. Each method relaxed both states at those spins, and followed each along the line through the minima, with closed shells kept unpolarised. Lower electronic states were searched for at both minima's structures, and not at the other points. The points take a looser SCF tolerance than the default, which moved a test's energy by under 0.2 meV. Where the carrier leaves its orbital on the defect, the difference of the two curves is extended as a straight line. Levels have Kumagai and Oba's correction (Phys. Rev. B 89, 195205), and count from that method's own band edges. The ions beyond the cell are added, as a second vibration that a point charge displaces, to the relaxation energies, Huang–Rhys factors, light, barriers and cross-sections. Cross-sections follow Alkauskas, Yan and Van de Walle (Phys. Rev. B 90, 075202), on each method's anharmonic curves. All take HSE06's electron–phonon coupling with the bands within 26 meV of the edge, uncorrected for the cell's charge, and a point charge's Sommerfeld factor at HSE06's harmonic mean mass. That analysis is by our own code. There is no spin–orbit coupling, dispersion term, vibrational entropy or narrowing of the gap by vibrations.", "lab_check": {"result": "This kind missed most of the marks that were set before it was compared with measurements. Only its levels passed. The figures are HSE06's, mostly for Si, Ge and GaN, and no gate oxide or silicon nitride was checked.", "levels": "Passed in HSE06 and DD-r²SCAN, and missed in the other two. 55 of 57 were found, and missed by 0.13 eV on average (10% of the gap), and by up to 0.67. DD-r²SCAN's missed by 0.13, HISS's by 0.18 and r²SCAN's by 0.28. Differences within a host missed by 0.14 eV, which is 90% of their mean size, though those over 0.2 eV had the right sign in 93% of pairs. The only three in oxides (Ga₂O₃ and ZnO) were all about 0.4 eV too shallow (34 to 71% of their depth). HSE06's gaps of GaN and AlN are 8% too narrow, and the other hybrids' 5 to 16% too wide. Oxides' gaps may be further off.", "relaxation_energies": "Missed. 20 were too large by 0.17 eV on average (53% of the measured mean), as an offset and not a factor, and the other hybrids' were larger still. In GaN about 0.07 eV of that comes from how the measured ones are defined. Changes within a host were good to 28%, and those over 0.1 eV had the right sign in 96% of pairs. Ten phonon energies were 37% too low, largely as they leave out the ions beyond the cell.", "light": "Missed. All 16 energies were too low, by 0.45 eV on average (17%; DD-r²SCAN's missed by 12% and HISS's by 11%) and by up to 1.3 in ZnO, though changes over 0.2 eV within a host all had the right sign. Ten widths in GaN were within 11% on average, but their order was unreliable.", "cross_sections": "Missed badly. 30 of 44 got a value. The 16 that release under three times their relaxation energy were off by a median factor of 10, and by up to 10⁵. The other 14 were off by a median factor of about 6,000, and by up to 10¹⁰ or more, nearly all too low, as were all 7 at attractive centres.", "barriers": "Missed. The cross-sections' own had a value for only 11, which missed by 0.02 eV on average, or as much as their size. Of the 16 classical barriers on the curves, 8 were under 0.1 eV, and the rest were 0.12 to 2.3 eV. So a high barrier or a small cross-section here doesn't show that the real capture is slow."}, "known_error": "A random sample, of 69 levels of 25 defects, was repeated in HSE06 in a cell about twice as large, at one k-point. In gaps over 2 eV the levels moved by 0.3% of the gap on average, the relaxation energies by 1.5% of their mean and the barriers by 5% of theirs. In narrower gaps those were 1.3%, 7% and 27%, the last mostly in a few cases. Cross-sections typically moved under twofold, but at worst by over 10⁵ (in Ge). By the later, fuller set of those repeats, about one in nine distances between the minima, and one in seven Huang–Rhys factors, moved by 10% or more. Searching 26 crossings in all coordinates changed their barriers by about 20% of their mean, and lowered 5 by over 0.1 eV. In a small cell, VASP's HSE06 repeated 172 sums of the two relaxation energies to 0.3% of their mean in the wider gaps, and to 0.5% in the narrower. In one more it ended in another electronic state, and was 55% higher. A barrier that rests on an extended curve is rough. Searching 61 defects again, with three times the random moves, found a lower state at 7 of their 183 stable charges (4%).", "definitions": "Q is the mass-weighted distance along the straight line from the higher charge's minimum (x = 0) to the lower's (x = 1). A charge's relaxation energy is its energy at the other's structure above its own minimum. Its phonon energy is from the cell's curvature along Q about that minimum, and its Huang–Rhys factor counts the phonons in its relaxation. A barrier on the curves is the least classical energy at which the two states meet, with the carrier at its band's edge. Tunnelling or a crossing off the line can make a real activation energy far lower, and a repulsive centre's field adds to it. Marcus's is (released − λ)²/4λ, for the mean relaxation energy λ, where the two are within twofold. A capture is inverted if it releases more than the final charge's relaxation energy. Light's energies are vertical ones, between the level and that band's edge. They're given where they lie in the gap and both charges keep the carrier on the defect, and don't show that it glows. A width is at half height, for a Gaussian. It takes one vibration along the line for all those in the cell, and so is narrower than they would give wherever soft and stiff ones both take part. A cross-section is for direct capture by many phonons alone, into one final structure, and is the coefficient over √(3kT/m), with the density-of-states mass. It leaves out capture through excited or hydrogen-like states, other vibrations, Auger capture and light, so a real one can be far larger. The carrier is taken to be in its band, though many oxides trap holes by themselves. A host's atom between the sites, with an empty site beside it, has sometimes just swung aside by about 1 Å, with its bonds whole. A small v is a vacancy.", "notes_with_values_in_HSE06_unless_they_name_another_method": ["In this host HSE06 traps a hole with no defect, about 0.11 eV from its band's edge. So a defect binds one only by as much as its level is deeper than that.", "Some of these results are doubtful; see the notes after them."], "band_gap_eV": {"HSE06": 5.72, "DD-r²SCAN": 6.58, "HISS": 6.58, "r²SCAN": 4.59}, "level_above_valence_band_eV": {"HSE06": 5.18, "DD-r²SCAN": 5.69, "HISS": 5.93, "r²SCAN": 3.76}, "distance_between_the_minima_u½Å": {"HSE06": 2.47, "DD-r²SCAN": 2.64, "HISS": 2.64, "r²SCAN": 5.73}, "longest_move_of_an_atom_Å": {"HSE06": 0.12, "DD-r²SCAN": 0.14, "HISS": 0.14, "r²SCAN": 0.44}, "part_of_each_relaxation_energy_from_ions_beyond_the_cell_eV": 0.28, "states": [{"charge": 1, "net_spin_μB": 0, "structure_in_HSE06": "One Si lies 0.68 Å from a 7-fold site of Hf, with 5 O at 1.66 to 1.84 Å and 1 Cu at 2.39 Å. One Cu lies between the sites, with 5 O at 1.95 to 2.21 Å, 1 Si at 2.39 Å and 1 Hf at 2.82 Å. Those two atoms are 2.39 Å apart.", "relaxation_energy_eV": {"HSE06": 0.98, "DD-r²SCAN": 1.1, "HISS": 1.14, "r²SCAN": 1.3}, "phonon_energy_meV": {"HSE06": 31, "DD-r²SCAN": 31, "HISS": 32, "r²SCAN": 27}, "Huang_Rhys_factor": {"HSE06": 26.0, "DD-r²SCAN": 29.0, "HISS": 30.0, "r²SCAN": 41.0}}, {"charge": 0, "net_spin_μB": 1, "structure_in_HSE06": "One Si lies 0.65 Å from a 7-fold site of Hf, with 5 O at 1.66 to 1.81 Å and 1 Cu at 2.38 Å. One Cu lies between the sites, with 5 O at 1.95 to 2.22 Å, 1 Si at 2.38 Å and 1 Hf at 2.83 Å. Those two atoms are 2.38 Å apart.", "relaxation_is_a_rough_one_from_an_extended_curve_in": "HSE06, DD-r²SCAN, HISS and r²SCAN", "relaxation_energy_eV": {"HSE06": 0.7, "DD-r²SCAN": 0.8, "HISS": 0.85, "r²SCAN": 1.35}, "phonon_energy_meV": {"HSE06": 27, "DD-r²SCAN": 28, "HISS": 29, "r²SCAN": 23}, "Huang_Rhys_factor": {"HSE06": 19.0, "DD-r²SCAN": 22.0, "HISS": 23.0, "r²SCAN": 50.0}}], "electron_capture": {"reaction": "Si_Hf–Cu_i(+1) + e⁻ → Si_Hf–Cu_i(0)", "centre": "attractive", "energy_released_eV": {"HSE06": 0.54, "DD-r²SCAN": 0.89, "HISS": 0.64, "r²SCAN": 0.82}, "barrier_rests_on_an_extended_curve_in": "HSE06, DD-r²SCAN, HISS and r²SCAN", "barrier_on_the_curves_eV": {"HSE06": 0.01, "DD-r²SCAN": 0.0, "HISS": 0.02, "r²SCAN": 0.08}, "Marcus's_barrier_eV": {"HSE06": 0.03, "DD-r²SCAN": 0.0, "HISS": 0.03, "r²SCAN": 0.05}, "absorbed_light_that_frees_the_carrier_eV": {"HSE06": 1.52, "DD-r²SCAN": 1.99, "HISS": 1.78, "r²SCAN": 2.12}, "doubts_on_the_cross_section": "A value over 2.7e-14 cm² passes what s-wave scattering allows at 300 K, so it only shows that the capture is very fast.", "direct_multiphonon_cross_section_at_300_K_cm²": {"HSE06": 3.8e-13, "DD-r²SCAN": 5.9e-13, "HISS": 3.6e-13}, "its_range_among_the_hybrids_in_decades": 0.2, "in_HSE06": {"coupling_eV_per_u½Å": 0.052, "coupling_taken_at": "Si_Hf–Cu_i(0)", "Sommerfeld_factor_at_300_K": 10.0, "coefficient_at_300_K_cm³_per_s": 3.6e-06, "cross_section_cm²": {"150 K": 8.4e-13, "450 K": 2.3e-13}, "its_activation_energy_near_300_K_eV": -0.03}}, "hole_capture": {"reaction": "Si_Hf–Cu_i(0) + h⁺ → Si_Hf–Cu_i(+1)", "centre": "neutral", "energy_released_eV": {"HSE06": 5.18, "DD-r²SCAN": 5.69, "HISS": 5.93, "r²SCAN": 3.76}, "barrier_on_the_curves_eV": {"HSE06": "over 2.5", "DD-r²SCAN": "over 2.5", "HISS": "over 2.5", "r²SCAN": "over 2.5"}, "Marcus's_barrier_eV": {"HSE06": "over 2.5", "DD-r²SCAN": "over 2.5", "HISS": "over 2.5", "r²SCAN": 1.13}, "emitted_light_eV": {"HSE06": 4.2, "DD-r²SCAN": 4.59, "HISS": 4.79, "r²SCAN": 2.46}, "its_width_at_0_K_eV": {"HSE06": 0.52, "DD-r²SCAN": 0.54, "HISS": 0.55, "r²SCAN": 0.43}, "doubts_on_the_cross_section": "In HSE06 the capture releases over three times its relaxation energy, where one vibration gives far too little, and other routes usually take over. The coupling along the line is very weak, as it is where symmetry forbids it, so other vibrations, or a band just past the edge, may carry the capture.", "direct_multiphonon_cross_section_at_300_K_cm²": {"HSE06": "under 1e-24", "DD-r²SCAN": "under 1e-24", "HISS": "under 1e-24"}, "in_HSE06": {"coupling_eV_per_u½Å": 0.0036, "coupling_taken_at": "Si_Hf–Cu_i(0)", "Sommerfeld_factor_at_300_K": 1.0}}, "agreement_between_methods": {"the_level_lies": {"in the gap's upper half": "HSE06, DD-r²SCAN, HISS and r²SCAN"}, "the_lower_barrier_on_the_curves_is": {"the electron's": "HSE06, DD-r²SCAN, HISS and r²SCAN"}, "the_electron's_capture_is": {"not inverted": "HSE06, HISS and r²SCAN", "inverted": "DD-r²SCAN"}, "the_hole's_capture_is": {"inverted": "HSE06, DD-r²SCAN, HISS and r²SCAN"}, "range_of_λ_among_the_hybrids_as_percent_of_its_mean": 16}, "atoms_in_HSE06": {"orbital_that_takes_the_carrier": "By Löwdin's projections at x = 0.5 and one k-point, which can make like atoms differ, it has 29% on Hf1 (mostly d), 18% on Hf2 (mostly d), 10% on Hf3 (mostly d) and 8% on Si1 (mostly s), and 10% on the half of the atoms that is furthest from the defect.", "bonds_and_near_distances_that_change_most_Å_from_+1_to_0": ["Hf1–Hf2 3.43 → 3.27", "Hf1–O13 2.039 → 2.118", "Hf1–O10 2.131 → 2.208", "Hf4–O12 2.195 → 2.136", "Hf2–O16 2.124 → 2.172", "Hf2–O14 2.031 → 2.079", "Hf3–O11 2.118 → 2.162"], "columns": "atom | place at x = 0, in Å from the defect's middle | move to x = 1, in Å | moments at x = 0 and 1, in μB | Bader charges likewise", "nearest_atoms": ["Si1 | -0.34 -0.23 1.12 | 0.04 -0.04 -0.04 | 0.00 0.04 | 3.22 3.19", "Cu1 | 0.34 0.23 -1.12 | 0.00 0.02 -0.03 | 0.00 0.01 | 0.66 0.65", "O1 | 0.26 -0.79 2.57 | 0.03 -0.04 -0.04 | 0.00 0.00 | -1.52 -1.52", "O2 | 1.06 0.84 0.88 | 0.07 -0.03 -0.03 | 0.00 0.01 | -1.50 -1.49", "O3 | -1.81 -1.21 1.38 | 0.01 -0.04 0.00 | 0.00 0.01 | -1.52 -1.51", "O4 | -1.38 1.18 1.62 | 0.07 -0.05 -0.08 | 0.00 0.04 | -1.51 -1.56", "O5 | 0.44 -1.49 0.02 | 0.01 -0.02 -0.03 | 0.00 0.01 | -1.48 -1.49", "O6 | -1.25 1.36 -1.10 | 0.00 0.02 -0.01 | 0.00 0.00 | -1.35 -1.34", "O7 | 1.07 -0.81 -2.81 | 0.00 0.00 0.00 | 0.00 0.00 | -1.36 -1.36", "O8 | 1.62 1.77 -1.86 | 0.01 0.01 -0.01 | 0.00 0.00 | -1.37 -1.37", "O9 | -1.83 -1.35 -1.36 | -0.01 0.00 0.01 | 0.00 0.00 | -1.36 -1.36", "Hf1 | -3.15 0.26 2.64 | 0.05 0.07 -0.05 | 0.00 0.30 | 2.77 2.54", "Hf2 | -0.92 2.82 3.08 | -0.07 -0.04 -0.04 | 0.00 0.20 | 2.77 2.65", "Hf3 | -2.73 2.37 -0.02 | 0.01 0.00 0.06 | 0.00 0.12 | 2.78 2.71", "O10 | -2.52 -1.23 4.03 | 0.01 0.01 0.02 | 0.00 0.01 | -1.41 -1.41", "O11 | -3.56 1.72 -1.85 | 0.00 0.00 0.01 | 0.00 0.00 | -1.36 -1.35", "O12 | -2.08 3.77 1.46 | 0.01 0.08 -0.03 | 0.00 0.03 | -1.41 -1.43", "O13 | -4.83 -0.86 2.35 | -0.03 0.04 0.00 | 0.00 0.01 | -1.36 -1.36", "O14 | 0.22 4.33 2.35 | -0.01 -0.01 -0.01 | 0.00 0.00 | -1.36 -1.36", "O15 | -4.35 1.74 3.38 | -0.07 -0.04 0.06 | 0.00 0.03 | -1.36 -1.36", "Hf4 | -0.54 4.99 0.48 | 0.01 0.00 -0.01 | 0.00 0.01 | 2.78 2.77", "O16 | -0.21 3.50 4.96 | -0.02 -0.01 -0.01 | 0.00 0.00 | -1.36 -1.36"]}, "curves_in_HSE06": {"columns": "x | Q in u½Å | the cell's energy in eV above its own minimum, of Si_Hf–Cu_i(+1) | of Si_Hf–Cu_i(0). Brackets mark a point that the curve leaves out, as one charge's electrons are changing their state there or before it, and a dash one that wasn't obtained.", "points": ["-1.93 | -4.77 | 2.601 | –", "-1.42 | -3.50 | 1.400 | –", "-0.93 | -2.29 | 0.600 | –", "-0.45 | -1.11 | 0.140 | (0.628)", "0.00 | 0.00 | 0.000 | (0.380)", "0.25 | 0.62 | 0.044 | 0.239", "0.50 | 1.24 | 0.175 | 0.115", "0.75 | 1.85 | 0.394 | 0.031", "1.00 | 2.47 | 0.700 | 0.000", "1.54 | 3.81 | 1.661 | 0.164", "2.02 | 5.00 | 2.859 | 0.616", "2.52 | 6.23 | 4.418 | 1.409", "3.04 | 7.51 | 6.377 | 2.606"]}, "host_crystal": {"primitive_cell_Å": ["5.1136 0.0000 -0.0068", "0.0000 5.1816 0.0000", "-0.8647 0.0000 5.2237"], "supercell_matrix": [[-1, 2, -1], [1, 2, 1], [2, -1, -1]], "nearest_image_Å": 12.4, "means_over_directions_in_r²SCAN": {"optical_permittivity": 4.55, "static_permittivity": 17.6, "mean_longitudinal_optical_phonon_meV": 83}, "masses_of_one_band_and_valley_in_HSE06": {"electron": {"density_of_states": 1.6, "harmonic_mean": 1.3}, "hole": {"density_of_states": 3.1, "harmonic_mean": 2.7}}}, "notes_on_the_results": {"notes_with_values_in_HSE06_unless_they_name_another_method": ["This Si_Hf–Cu_i(0) lies 1.06 eV above the lowest that was found at that charge, and so is metastable. The level between the two charges' lowest states is at 4.13 eV from the valence band's edge.", "In r²SCAN an atom ended over 0.25 Å from its start, so the values are for another structure than HSE06's.", "In r²SCAN the bound on the hole's barrier holds only on this straight line. Two parabolas with the mean relaxation energy would cross at under half that height, so a bent path may be far lower.", "In r²SCAN the curves leave out one or more points at or between the minima, from where the energy or slope breaks from their trend, so barriers beyond that are less sure."]}, "run_times": ["HSE06 relaxation and search for lower electronic states in our DFT code, 4 runs (145 atoms): 33 to 46 s each on one H100.", "HSE06 in our DFT code: both charges' relaxations, the points of both curves, and the searches for lower electronic states (145 atoms): 233 s on one H100.", "HSE06 relaxation of the perfect supercell, and band edges in the primitive cell, in our DFT code (144 atoms): 19 s on one H200.", "HSE06 electron–phonon couplings with the band edges in our DFT code (145 atoms): 155 s on one H100.", "DD-r²SCAN in our DFT code: both charges' relaxations, the points of both curves, and the searches for lower electronic states (145 atoms): 367 s on one H100.", "DD-r²SCAN relaxation of the perfect supercell, and band edges in the primitive cell, in our DFT code (144 atoms): 17 s on one H200.", "HISS in our DFT code: both charges' relaxations, the points of both curves, and the searches for lower electronic states (145 atoms): 268 s on one H100.", "HISS relaxation of the perfect supercell, and band edges in the primitive cell, in our DFT code (144 atoms): 49 s on one H200.", "r²SCAN in our DFT code: both charges' relaxations, the points of both curves, and the searches for lower electronic states (145 atoms): 1,717 s on 32 vCPUs (Intel Xeon 6975P-C).", "r²SCAN relaxation of the perfect supercell, and band edges in the primitive cell, in our DFT code (144 atoms): 20 s on 32 vCPUs (AMD EPYC)."]}